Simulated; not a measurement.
{"formula": "SnSi2O6", "space_group": "C2/c", "property": "infrared spectrum", "method": {"name": "r²SCAN, from the harmonic vibrations at Γ and the Born charges", "program": "dft", "known_error": "In our tests of r²SCAN on 200 measured infrared and Raman lines of 41 crystals, half of the frequencies were within 1.6% and nine in ten within 7%, soft ones worst, but no intensity was compared with a measurement."}, "notes": ["By symmetry, the optical modes are 13Ag + 14Bg, seen in Raman spectra alone; and 12Au + 12Bu, seen in infrared spectra alone.", "Only a few kinds of bond are examined in naming a mode's motion, so it may also stretch others.", "The lines are at their harmonic, transverse frequencies. Stability away from Γ wasn't calculated. Intensities are areas, averaged over directions and for a mole of the formula as it's written. A relative one has the largest as 100, and is null where symmetry forbids the line. Brackets give the direction of the field that is absorbed. Only the main shares of the kinetic energy are given.", "The values leave out spin–orbit coupling.", "The remaining notes are on the crystal's structure and ground state.", "The gap in r²SCAN is typically 20 to 30% too narrow, by our tests."], "caution": "Some of these results are doubtful; see the notes after them.", "structure": {"cell": {"a": 9.703, "b": 8.918, "c": 5.355, "beta": 109.58}, "sites": [["Sn", "4e", 0, 0.1085, 0.25], ["Si", "8f", 0.1982, 0.4163, 0.2387], ["O", "8f", 0.1195, 0.0689, 0.6461], ["O", "8f", 0.143, 0.4934, 0.462], ["O", "8f", 0.1474, 0.2452, 0.1973]], "relaxed_in": "r²SCAN", "starting_structure": "a calculated one from the Materials Project"}, "values": {"infrared_active_lines": 24, "strongest_line_cm-1": 797, "its_intensity_km_per_mol": 1444, "total_intensity_km_per_mol": 7222, "highest_polar_longitudinal_frequency_cm-1": 1210, "lines": [{"frequency_cm-1": 126, "symmetry": "Ag", "relative_intensity": null, "raman_active": true, "kinetic_energy": "O 84%"}, {"frequency_cm-1": 129, "symmetry": "Bu (⊥ b)", "relative_intensity": 0, "raman_active": false, "kinetic_energy": "O 73%, Sn 15%"}, {"frequency_cm-1": 130, "symmetry": "Bg", "relative_intensity": null, "raman_active": true, "kinetic_energy": "Sn 54%, O 25%, Si 21%"}, {"frequency_cm-1": 145, "symmetry": "Bg", "relative_intensity": null, "raman_active": true, "kinetic_energy": "O 56%, Sn 28%, Si 15%"}, {"frequency_cm-1": 155, "symmetry": "Au (∥ b)", "relative_intensity": 6, "raman_active": false, "kinetic_energy": "O 57%, Sn 28%"}, {"frequency_cm-1": 164, "symmetry": "Ag", "relative_intensity": null, "raman_active": true, "kinetic_energy": "Sn 63%, O 21%, Si 16%"}, {"frequency_cm-1": 171, "symmetry": "Ag", "relative_intensity": null, "raman_active": true, "kinetic_energy": "O 56%, Si 27%, Sn 17%"}, {"frequency_cm-1": 196, "symmetry": "Bu (⊥ b)", "relative_intensity": 5, "raman_active": false, "kinetic_energy": "O 68%, Sn 23%"}, {"frequency_cm-1": 212, "symmetry": "Bg", "relative_intensity": null, "raman_active": true, "kinetic_energy": "Sn 80%"}, {"frequency_cm-1": 216, "symmetry": "Ag", "relative_intensity": null, "raman_active": true, "kinetic_energy": "O 70%, Si 27%"}, {"frequency_cm-1": 222, "symmetry": "Bu (⊥ b)", "relative_intensity": 8, "raman_active": false, "kinetic_energy": "O 56%, Sn 32%"}, {"frequency_cm-1": 233, "symmetry": "Au (∥ b)", "relative_intensity": 0, "raman_active": false, "kinetic_energy": "O 87%"}, {"frequency_cm-1": 268, "symmetry": "Bg", "relative_intensity": null, "raman_active": true, "kinetic_energy": "O 92%"}, {"frequency_cm-1": 292, "symmetry": "Bg", "relative_intensity": null, "raman_active": true, "kinetic_energy": "O 84%"}, {"frequency_cm-1": 295, "symmetry": "Bu (⊥ b)", "relative_intensity": 12, "raman_active": false, "kinetic_energy": "O 77%"}, {"frequency_cm-1": 304, "symmetry": "Au (∥ b)", "relative_intensity": 0, "raman_active": false, "kinetic_energy": "O 87%"}, {"frequency_cm-1": 332, "symmetry": "Ag", "relative_intensity": null, "raman_active": true, "kinetic_energy": "O 90%"}, {"frequency_cm-1": 349, "symmetry": "Bg", "relative_intensity": null, "raman_active": true, "kinetic_energy": "O 87%"}, {"frequency_cm-1": 368, "symmetry": "Bu (⊥ b)", "relative_intensity": 4, "raman_active": false, "kinetic_energy": "O 81%"}, {"frequency_cm-1": 371, "symmetry": "Au (∥ b)", "relative_intensity": 0, "raman_active": false, "kinetic_energy": "O 79%, Si 20%"}, {"frequency_cm-1": 374, "symmetry": "Bg", "relative_intensity": null, "raman_active": true, "kinetic_energy": "O 86%"}, {"frequency_cm-1": 389, "symmetry": "Ag", "relative_intensity": null, "raman_active": true, "kinetic_energy": "O 83%, Si 17%"}, {"frequency_cm-1": 393, "symmetry": "Bu (⊥ b)", "relative_intensity": 12, "raman_active": false, "kinetic_energy": "O 73%, Si 22%"}, {"frequency_cm-1": 393, "symmetry": "Ag", "relative_intensity": null, "raman_active": true, "kinetic_energy": "O 81%"}, {"frequency_cm-1": 412, "symmetry": "Au (∥ b)", "relative_intensity": 19, "raman_active": false, "kinetic_energy": "O 86%"}, {"frequency_cm-1": 460, "symmetry": "Au (∥ b)", "relative_intensity": 5, "raman_active": false, "kinetic_energy": "O 63%, Si 34%"}, {"frequency_cm-1": 465, "symmetry": "Bg", "relative_intensity": null, "raman_active": true, "kinetic_energy": "Si 48%, O 43%"}, {"frequency_cm-1": 492, "symmetry": "Bu (⊥ b)", "relative_intensity": 50, "raman_active": false, "kinetic_energy": "O 78%"}, {"frequency_cm-1": 503, "symmetry": "Au (∥ b)", "relative_intensity": 8, "raman_active": false, "kinetic_energy": "O 60%, Si 34%"}, {"frequency_cm-1": 505, "symmetry": "Ag", "relative_intensity": null, "raman_active": true, "kinetic_energy": "O 80%, Si 17%"}, {"frequency_cm-1": 554, "symmetry": "Bg", "relative_intensity": null, "raman_active": true, "kinetic_energy": "O 78%, Si 17%"}, {"frequency_cm-1": 563, "symmetry": "Ag", "relative_intensity": null, "raman_active": true, "kinetic_energy": "O 60%, Si 35%"}, {"frequency_cm-1": 571, "symmetry": "Bu (⊥ b)", "relative_intensity": 1, "raman_active": false, "kinetic_energy": "O 62%, Si 26%"}, {"frequency_cm-1": 589, "symmetry": "Bg", "relative_intensity": null, "raman_active": true, "kinetic_energy": "O 81%"}, {"frequency_cm-1": 595, "symmetry": "Au (∥ b)", "relative_intensity": 15, "raman_active": false, "kinetic_energy": "O 95%"}, {"frequency_cm-1": 641, "symmetry": "Bu (⊥ b)", "relative_intensity": 21, "raman_active": false, "kinetic_energy": "O 50%, Si 49%"}, {"frequency_cm-1": 683, "symmetry": "Ag", "relative_intensity": null, "raman_active": true, "kinetic_energy": "O 62%, Si 38%"}, {"frequency_cm-1": 778, "symmetry": "Au (∥ b)", "relative_intensity": 0, "raman_active": false, "kinetic_energy": "O 73%, Si 27%", "motion": "stretches Si–O"}, {"frequency_cm-1": 797, "symmetry": "Bu (⊥ b)", "relative_intensity": 100, "raman_active": false, "kinetic_energy": "O 67%, Si 33%", "motion": "stretches Si–O"}, {"frequency_cm-1": 805, "symmetry": "Au (∥ b)", "relative_intensity": 0, "raman_active": false, "kinetic_energy": "Si 87%", "motion": "stretches Si–O"}, {"frequency_cm-1": 808, "symmetry": "Bg", "relative_intensity": null, "raman_active": true, "kinetic_energy": "Si 79%, O 21%", "motion": "stretches Si–O"}, {"frequency_cm-1": 838, "symmetry": "Bg", "relative_intensity": null, "raman_active": true, "kinetic_energy": "O 74%, Si 25%", "motion": "stretches Si–O"}, {"frequency_cm-1": 905, "symmetry": "Ag", "relative_intensity": null, "raman_active": true, "kinetic_energy": "O 67%, Si 33%", "motion": "stretches Si–O"}, {"frequency_cm-1": 1010, "symmetry": "Bg", "relative_intensity": null, "raman_active": true, "kinetic_energy": "O 73%, Si 27%", "motion": "stretches Si–O"}, {"frequency_cm-1": 1033, "symmetry": "Au (∥ b)", "relative_intensity": 73, "raman_active": false, "kinetic_energy": "O 78%, Si 22%", "motion": "stretches Si–O"}, {"frequency_cm-1": 1051, "symmetry": "Bu (⊥ b)", "relative_intensity": 19, "raman_active": false, "kinetic_energy": "O 70%, Si 30%", "motion": "stretches Si–O"}, {"frequency_cm-1": 1057, "symmetry": "Ag", "relative_intensity": null, "raman_active": true, "kinetic_energy": "O 72%, Si 27%", "motion": "stretches Si–O"}, {"frequency_cm-1": 1071, "symmetry": "Bu (⊥ b)", "relative_intensity": 96, "raman_active": false, "kinetic_energy": "O 74%, Si 26%", "motion": "stretches Si–O"}, {"frequency_cm-1": 1075, "symmetry": "Ag", "relative_intensity": null, "raman_active": true, "kinetic_energy": "O 75%, Si 25%", "motion": "stretches Si–O"}, {"frequency_cm-1": 1117, "symmetry": "Au (∥ b)", "relative_intensity": 44, "raman_active": false, "kinetic_energy": "O 86%", "motion": "stretches Si–O"}, {"frequency_cm-1": 1121, "symmetry": "Bg", "relative_intensity": null, "raman_active": true, "kinetic_energy": "O 86%", "motion": "stretches Si–O"}]}, "ground_state": {"method": "r²SCAN", "program": "dft", "energy_above_hull_meV_per_atom": 52, "magnetic_order": "none"}, "notes_on_the_results": {"notes": ["The second strongest line, at 1071 cm⁻¹, is 96% as strong as the strongest, so a small error could make them change places.", "The Born charges, as means over directions and each element's atoms, are 4.06 for Sn, 3.46 for Si and −1.83 for O. A line's dipole needn't follow from the mean Born charges, since their principal values run from −2.97 to −1.09 for O."]}, "run_times": {"this_property": ["r²SCAN DFPT Γ-point phonons, permittivity and Born charges with their ground state (18 atoms, 45 k-points, further k-points of its own for the field's response): 30 s on 16 vCPUs (AMD EPYC)."]}}